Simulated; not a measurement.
{"formula": "Nb2NiRh3", "space_group": "Cmmm", "property": "Bader charges", "method": {"name": "r²SCAN, with Bader's analysis of the density", "program": "our DFT code", "known_error": "In our tests on over 100 crystals, our DFT code's and VASP's mean charges of an element differed by 0.01 e in the median, and by about 0.3 e at most, in perchlorates, where our DFT code's match a calculation with all the electrons."}, "notes": ["Sites are numbered by element in the order of the structure's list, and are given only where an element's atoms differ by 0.05 e or more.", "A Bader charge is not an oxidation state: in a salt it's usually smaller, and in an alloy it also counts how the atoms share the space.", "Our own script averages the atoms' charges, and gives any maximum of the density on a bond between two like atoms of a non-metal or metalloid to those atoms.", "Electrons between the atoms, as in an electride, count as an atom's unless the density has a maximum there."], "values": {"mean_charges_e": {"Nb": 1.32, "Ni": -0.23, "Rh": -0.8}, "charges_of_unlike_sites_e": {"Rh1": -0.69, "Rh2": -0.86}, "mean_basin_volumes_Å3": {"Nb": 12.7, "Ni": 11.8, "Rh": 16.5}}, "structure": {"cell": {"a": 3.893, "b": 11.929, "c": 3.732}, "sites": [["Nb", "4i", 0, 0.3456, 0], ["Ni", "2a", 0, 0, 0], ["Rh", "2c", 0.5, 0, 0.5], ["Rh", "4j", 0, 0.1645, 0.5]], "relaxed_in": "r²SCAN", "starting_structure": "a calculated one from the Alexandria database"}, "ground_state": {"method": "r²SCAN", "program": "our DFT code", "energy_above_hull_meV_per_atom": 29, "magnetic_order": "none"}, "run_times": {"this_property": ["Our DFT code, r²SCAN single point with Bader charges (6 atoms, 972 k-points): 24 s on 4 vCPUs (AMD EPYC)."]}}